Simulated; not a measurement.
{"property": "hyperfine couplings of a paramagnetic defect, as ESR and ENDOR would see them", "host": "bixbyite In₂O₃", "formula": "In2O3", "defect": "Fe on a site of In", "symbol": "Fe_In", "charge": 0, "spin_S": "5/2", "lies_on": "site 2 of In's 2 kinds (6 O at a mean 2.19 Å in the crystal)", "method": "Every coupling is calculated by DFT, and not measured, in the plane-wave PAW program VASP 6.6.1 (a patched build), with the tensors as in Szász, Hornos, Marsman and Gali (Phys. Rev. B 88, 075202). Each is under its method's name: the screened hybrid HSE06; DD-PBE0, an unscreened hybrid with a share of 1/ε∞ = 0.232 of exact exchange (with ε∞ from r²SCAN in our DFT code); the meta-GGA r²SCAN; or the GGA PBEsol. With less exact exchange a trapped carrier tends to spread further. The cell has 160 sites, on r²SCAN's lattice from our DFT code, with the Γ point alone, a cutoff of 400 eV and the PAW files Fe_pv, In_d and O. The starting structure and the spin came from an earlier search over sites, shapes and spins, in r²SCAN and HSE06 in our DFT code. HSE06 relaxed it at that spin, aiming at forces under 0.05 eV/Å. Each method was then made self-consistent at that one structure and spin, from HSE06's orbitals. The contact term includes VASP's perturbative term for the core's polarisation at Fe and O, which VASP finds with a GGA's potential in every method. It leaves out the frozen core's polarisation at In. No zero-field splitting is given, since this method can't give one for spins on heavier atoms or on separate anions. The calculation is scalar-relativistic, with no spin–orbit coupling, and so has no g shift and no orbital term. It has no vibrations either. Nuclear spins, moments and abundances are from EasySpin's table, after Stone (IAEA INDC(NDS)-0658 and 0650).", "lab_check": "For transition-metal guests' own nuclei, the method missed its check against 28 measured couplings: HSE06's median error in a coupling's size was 39%, with 8 within 30%. DD-PBE0's was 39%, r²SCAN's 51% and PBEsol's 48%. Even the 16 d³ and d⁵ ions of V to Fe, which have little orbital moment, were all too small in size in HSE06, by 30 to 57%. The 5 d⁷ and d⁸ ions of Co, Ni and Cu, whose orbital term is left out, were all too large, by 15 to 216%. For nuclei other than transition-metal guests' own, the method passed its check against 73 measured couplings of 45 centres: HSE06's median error in a coupling's size was 7%, with 65 within 30%. DD-PBE0's was 7%, r²SCAN's 10% and PBEsol's 19%. HSE06's median error in 16 measured quadrupole couplings' sizes was 8%, and 58 of 71 centres had the point group of their source's model. Signs weren't checked, and many of the measured values were read from abstracts or from others' tables. Another 8 measured centres have no finished calculation.", "known_error": "In tests in HSE06 on a few centres, the largest coupling of the atom with the most spin changed by up to 7% in a cell twice as large (5 centres, in SiC, AlN, Si₃N₄ and HfO₂), by up to 3% with a higher cutoff and finer grids (9 centres), and by under 1% when relaxed further (10). In the first two of those tests, weaker couplings changed by up to 11% and 6%. All of those were at the Γ point. For five more centres in smaller cells of InGaZnO₄, In₂O₃ and ZnO, three of them at a mean-value point, the higher cutoff and finer grids changed none by over 4%. In narrower gaps the spin reaches further, and the errors are larger: for Se⁺ in Si, in PBEsol, 512 sites on a mesh changed the nearest Si's coupling by about 20%, and a weaker one by over a factor of two. Each PAW file was tested on a few small radicals or free ions, against all-electron X2C in PySCF in the same functional, with the coupling's operator by our own code. Each isotope below has VASP's error in a for the worst test with s-like spin, and for the worst with pure p or d spin, whose a comes from polarisation alone, where there was such a test. Those errors are percentages of the all-electron HSE06 value, and a positive one lies on the side away from zero. With p or d spin, much of r²SCAN's and PBEsol's difference from HSE06 in a is this error in the core's treatment, so b and the atoms' spins compare the functionals more fairly. The field gradients weren't tested in that way. Quadrupole couplings of B, Zn, Ga, Ge and In may be somewhat off. Searching 47 defects again, with three times the random moves, found a state that was over 0.1 eV lower at 5 of their 154 stable charges (3%), all in oxides.", "definitions": "Couplings are for H = S·A·I, with the state's whole spin S, and include the sign of the isotope's magnetic moment. The isotropic part a is the contact term. The axial part b is half of the dipolar principal value of largest size, so an axial tensor has a + 2b along its axis and a − b across it. At g = 2, 28.0 MHz splits a line by 1 mT. Vzz is the electric field gradient's principal value of largest size, and η is |Vxx − Vyy|/|Vzz|. In the methods other than HSE06, b and Vzz are from the principal values whose axes lie nearest to HSE06's. An atom's spin is the net spin, in electrons, of all the space that is nearer to it than to any other atom, so a vacancy's is shared among its neighbours. The parts by angular momentum are those within its PAW sphere, which misses much of a diffuse orbital and can take in some of a neighbour's. Places are in Å from the defect's middle. They and the axes are in the Cartesian frame of the primitive cell below. A small v is a vacancy.", "notes": ["Spin lies in the d shell of Fe. Except in high-spin d⁵ and octahedral d³, the missing orbital term can change its couplings by up to a factor of three, or even their sign."], "structure_in_HSE06": {"in_words": "One Fe lies on a 6-fold site of In, with 6 O at 2.02 to 2.16 Å.", "atoms_as_element_x_y_z_spin": ["Fe 0.00 0.00 0.00 4.32", "O 1.46 0.91 -1.06 0.12", "O 1.46 -0.91 1.06 0.12", "O -0.71 -1.29 -1.49 0.11", "O -0.71 1.29 1.49 0.11", "O -1.20 1.37 -1.16 0.08", "O -1.20 -1.37 1.16 0.08"]}, "spin_on_all_atoms_by_element": {"HSE06": {"Fe": 4.32, "In": 0.02, "O": 0.66}, "DD-PBE0": {"Fe": 4.3, "In": 0.03, "O": 0.68}, "r²SCAN": {"Fe": 4.2, "In": 0.03, "O": 0.77}, "PBEsol": {"Fe": 4.05, "In": 0.06, "O": 0.89}}, "isotopes": {"⁵⁷Fe": {"I": "1/2", "γ/2π_MHz/T": 1.379, "natural_abundance_percent": 2.119, "tests_on_radicals": {"with pure d spin": {"all_electron_a_in_HSE06_MHz": -40.0, "VASP's_error_percent": {"HSE06": -3, "r²SCAN": 23, "PBEsol": 2}}}}, "¹⁷O": {"I": "5/2", "γ/2π_MHz/T": -5.774, "Q_barn": -0.0256, "natural_abundance_percent": 0.038, "tests_on_radicals": {"with s-like spin": {"all_electron_a_in_HSE06_MHz": -275, "VASP's_error_percent": {"HSE06": 3, "r²SCAN": 15, "PBEsol": 6}}, "with pure p spin": {"all_electron_a_in_HSE06_MHz": -58.8, "VASP's_error_percent": {"HSE06": 5, "r²SCAN": 69, "PBEsol": 19}}, "VASP's_error_in_b_in_HSE06_percent": 2}}, "¹¹⁵In": {"I": "9/2", "γ/2π_MHz/T": 9.386, "Q_barn": 0.77, "natural_abundance_percent": 95.71, "tests_on_radicals": {"with s-like spin": {"all_electron_a_in_HSE06_MHz": 3007, "VASP's_error_percent": {"HSE06": -3, "r²SCAN": 0, "PBEsol": 1}}, "with pure p spin": {"all_electron_a_in_HSE06_MHz": -489, "VASP's_error_percent": {"HSE06": -3, "r²SCAN": 2, "PBEsol": -2}}, "VASP's_error_in_b_in_HSE06_percent": 0}}}, "about_the_shells": "No symmetry was imposed on the runs. The approximate point group has those of the crystal's operations that keep the nearby atoms within 0.07 Å (0.2 Å in a flexible network, if its bonds match), and the main spins and their couplings within 15%, in HSE06 or on a mesh if one was run. Spins and tensors are averaged over it, since the supercell and its k-point often have less symmetry than the defect. Where they split like nuclei by more than that, the group found is too low. A shell is the nuclei of one element that lie about as far from the defect's middle and whose principal values match within about 5% of the largest, by symmetry or by chance. Its values are their mean, and its place, neighbours and axis are those of one of them. Only the defect's own atoms, those with the most spin and the most strongly coupled are given, and none that lies nearly as close to the defect's image in the next cell. The values are for one frozen structure, whose spin can be gathered on fewer atoms than ESR finds. A real centre that hops or tunnels between like distortions shows their average, and one on another of the host's sites may differ.", "approximate_point_group": "C2", "shells": [{"nucleus": "⁵⁷Fe", "count": 1, "role": "the defect's own and the one with the most spin in HSE06", "place_Å": "0.00 0.00 0.00", "neighbours": "6 O at 2.02 to 2.16 Å", "spin_on_each_atom": {"HSE06": 4.315, "DD-PBE0": 4.301, "r²SCAN": 4.198, "PBEsol": 4.054}, "spin_in_its_sphere_in_HSE06": {"s": 0.013, "p": 0.021, "d": 4.227}, "isotropic_a_MHz": {"HSE06": -21.0, "DD-PBE0": -20.7, "r²SCAN": -16.4, "PBEsol": -16.0}, "core's_part_of_a_in_HSE06_MHz": -30.1, "axial_b_MHz": {"HSE06": -0.05, "DD-PBE0": -0.05, "r²SCAN": -0.01, "PBEsol": -0.07}, "principal_values_in_HSE06_MHz": [-21.1, -21.0, -20.9]}, {"nucleus": "¹⁷O", "count": 2, "place_Å": "1.46 -0.91 1.06", "from_the_nearest_atom_with_the_most_spin_Å": 2.02, "neighbours": "1 Fe at 2.02 Å and 3 In at 2.21 to 2.24 Å", "spin_on_each_atom": {"HSE06": 0.118, "DD-PBE0": 0.119, "r²SCAN": 0.134, "PBEsol": 0.148}, "spin_in_its_sphere_in_HSE06": {"s": 0.007, "p": 0.094}, "isotropic_a_MHz": {"HSE06": -11.6, "DD-PBE0": -11.5, "r²SCAN": -13.5, "PBEsol": -11.3}, "core's_part_of_a_in_HSE06_MHz": 3.11, "axial_b_MHz": {"HSE06": -2.54, "DD-PBE0": -2.55, "r²SCAN": -2.58, "PBEsol": -2.3}, "principal_values_in_HSE06_MHz": [-16.6, -9.81, -8.23], "axis_of_b_in_HSE06": "0.68 -0.49 0.54", "quadrupole_coupling_eQVzz/h_MHz": {"HSE06": 1.66, "DD-PBE0": 1.66, "r²SCAN": 1.63, "PBEsol": 1.55}, "η_in_HSE06": 0.11}, {"nucleus": "¹⁷O", "count": 2, "place_Å": "-0.71 -1.29 -1.49", "from_the_nearest_atom_with_the_most_spin_Å": 2.09, "neighbours": "1 Fe at 2.09 Å and 3 In at 2.16 to 2.24 Å", "spin_on_each_atom": {"HSE06": 0.105, "DD-PBE0": 0.107, "r²SCAN": 0.121, "PBEsol": 0.135}, "spin_in_its_sphere_in_HSE06": {"s": 0.007, "p": 0.083}, "isotropic_a_MHz": {"HSE06": -10.9, "DD-PBE0": -10.9, "r²SCAN": -12.9, "PBEsol": -11.5}, "core's_part_of_a_in_HSE06_MHz": 2.72, "axial_b_MHz": {"HSE06": -2.77, "DD-PBE0": -2.79, "r²SCAN": -2.92, "PBEsol": -2.75}, "principal_values_in_HSE06_MHz": [-16.4, -8.26, -7.9], "axis_of_b_in_HSE06": "0.37 0.61 0.70", "quadrupole_coupling_eQVzz/h_MHz": {"HSE06": 1.85, "DD-PBE0": 1.85, "r²SCAN": 1.83, "PBEsol": 1.76}, "η_in_HSE06": 0.42}, {"nucleus": "¹⁷O", "count": 2, "place_Å": "-1.20 1.37 -1.16", "from_the_nearest_atom_with_the_most_spin_Å": 2.16, "neighbours": "3 In at 2.12 to 2.19 Å and 1 Fe at 2.16 Å", "spin_on_each_atom": {"HSE06": 0.081, "DD-PBE0": 0.083, "r²SCAN": 0.091, "PBEsol": 0.1}, "spin_in_its_sphere_in_HSE06": {"s": 0.005, "p": 0.066}, "isotropic_a_MHz": {"HSE06": -7.22, "DD-PBE0": -7.19, "r²SCAN": -8.38, "PBEsol": -6.66}, "core's_part_of_a_in_HSE06_MHz": 2.2, "axial_b_MHz": {"HSE06": -3.05, "DD-PBE0": -3.07, "r²SCAN": -3.22, "PBEsol": -3.19}, "principal_values_in_HSE06_MHz": [-13.3, -4.4, -3.94], "axis_of_b_in_HSE06": "-0.56 0.63 -0.54", "quadrupole_coupling_eQVzz/h_MHz": {"HSE06": 1.31, "DD-PBE0": 1.3, "r²SCAN": 1.18, "PBEsol": 1.23}, "η_in_HSE06": 0.33}, {"nucleus": "¹¹⁵In", "count": 2, "place_Å": "0.34 2.86 2.52", "from_the_nearest_atom_with_the_most_spin_Å": 3.83, "neighbours": "6 O at 2.13 to 2.24 Å", "spin_on_each_atom": {"HSE06": 0.003, "DD-PBE0": 0.003, "r²SCAN": 0.004, "PBEsol": 0.006}, "spin_in_its_sphere_in_HSE06": {"s": 0.001, "p": 0.002, "d": 0.001}, "isotropic_a_MHz": {"HSE06": 4.02, "DD-PBE0": 4.3, "r²SCAN": 5.95, "PBEsol": 10.9}, "axial_b_MHz": {"HSE06": 0.65, "DD-PBE0": 0.67, "r²SCAN": 0.73, "PBEsol": 0.89}, "principal_values_in_HSE06_MHz": [5.33, 3.52, 3.22], "axis_of_b_in_HSE06": "0.52 0.75 0.40", "quadrupole_coupling_eQVzz/h_MHz": {"HSE06": -103, "DD-PBE0": -103, "r²SCAN": -98.5, "PBEsol": -100}, "η_in_HSE06": 0.99}, {"nucleus": "¹¹⁵In", "count": 2, "place_Å": "2.85 0.01 2.52", "from_the_nearest_atom_with_the_most_spin_Å": 3.8, "neighbours": "6 O at 2.17 to 2.21 Å", "spin_on_each_atom": {"HSE06": 0.002, "DD-PBE0": 0.002, "r²SCAN": 0.003, "PBEsol": 0.004}, "spin_in_its_sphere_in_HSE06": {"s": 0.001, "p": 0.001, "d": 0.001}, "isotropic_a_MHz": {"HSE06": 3.04, "DD-PBE0": 3.32, "r²SCAN": 5.17, "PBEsol": 9.06}, "axial_b_MHz": {"HSE06": 0.62, "DD-PBE0": 0.64, "r²SCAN": 0.67, "PBEsol": 0.79}, "principal_values_in_HSE06_MHz": [4.29, 2.5, 2.33], "axis_of_b_in_HSE06": "0.68 0.34 0.65", "quadrupole_coupling_eQVzz/h_MHz": {"HSE06": 149, "DD-PBE0": 149, "r²SCAN": 140, "PBEsol": 144}, "η_in_HSE06": 0.28}, {"nucleus": "¹¹⁵In", "count": 2, "place_Å": "2.85 2.52 -0.34", "from_the_nearest_atom_with_the_most_spin_Å": 3.82, "neighbours": "6 O at 2.13 to 2.24 Å", "spin_on_each_atom": {"HSE06": 0.002, "DD-PBE0": 0.002, "r²SCAN": 0.003, "PBEsol": 0.005}, "spin_in_its_sphere_in_HSE06": {"p": 0.001, "d": 0.001}, "isotropic_a_MHz": {"HSE06": 1.86, "DD-PBE0": 2.09, "r²SCAN": 3.42, "PBEsol": 6.37}, "axial_b_MHz": {"HSE06": 0.66, "DD-PBE0": 0.67, "r²SCAN": 0.72, "PBEsol": 0.9}, "principal_values_in_HSE06_MHz": [3.17, 1.29, 1.12], "axis_of_b_in_HSE06": "0.66 0.70 0.27", "quadrupole_coupling_eQVzz/h_MHz": {"HSE06": 145, "DD-PBE0": 145, "r²SCAN": 140, "PBEsol": 143}, "η_in_HSE06": 0.74}, {"nucleus": "¹¹⁵In", "count": 2, "place_Å": "-2.18 2.52 0.33", "from_the_nearest_atom_with_the_most_spin_Å": 3.35, "neighbours": "6 O at 2.12 to 2.24 Å", "spin_on_each_atom": {"HSE06": 0.001, "DD-PBE0": 0.001, "r²SCAN": 0.001, "PBEsol": 0.003}, "spin_in_its_sphere_in_HSE06": {"p": 0.001}, "isotropic_a_MHz": {"HSE06": -1.52, "DD-PBE0": -1.29, "r²SCAN": -1.0, "PBEsol": 2.29}, "axial_b_MHz": {"HSE06": 0.45, "DD-PBE0": 0.45, "r²SCAN": 0.45, "PBEsol": 0.48}, "principal_values_in_HSE06_MHz": [-2.17, -1.77, -0.61], "axis_of_b_in_HSE06": "-0.68 0.74 -0.02", "quadrupole_coupling_eQVzz/h_MHz": {"HSE06": -104, "DD-PBE0": -104, "r²SCAN": -98.5, "PBEsol": -100}, "η_in_HSE06": 0.9}], "agreement_between_methods": {"about": "Each is against HSE06. The overlap is 1 − Σ|s − s′|/Σ(|s| + |s′|) over all atoms, and is 1 where their spins are the same. The counts and the mean are over the shells above that have a principal value of 5 MHz or more in HSE06, and the mean is of the changes' sizes, in the principal value whose axis lies nearest to that of HSE06's largest. DD-PBE0 has nearly HSE06's share of exact exchange in this host, so their agreement is little test.", "DD-PBE0": {"overlap_of_the_atoms'_spins": 1.0, "shells_with_the_same_sign_of_a": "5 of 5", "same_strongest_shell": true, "mean_change_in_the_largest_principal_value_percent": 2}, "r²SCAN": {"overlap_of_the_atoms'_spins": 0.98, "shells_with_the_same_sign_of_a": "5 of 5", "same_strongest_shell": false, "mean_change_in_the_largest_principal_value_percent": 20}, "PBEsol": {"overlap_of_the_atoms'_spins": 0.95, "shells_with_the_same_sign_of_a": "5 of 5", "same_strongest_shell": false, "mean_change_in_the_largest_principal_value_percent": 35}}, "host_crystal": {"space_group": "Ia-3", "primitive_cell_Å": ["5.0785 5.0785 5.0785", "5.0785 -5.0785 -5.0785", "-5.0785 5.0785 -5.0785"], "supercell_matrix": [[-1, 1, 0], [-1, -1, -2], [-1, -2, -1]], "nearest_image_Å": 14.4}, "run_times": ["a rough start in PBEsol or PBEsol+U, an HSE06 relaxation, and the couplings in HSE06 and then in the three other methods, in VASP (160 atoms): 5,603 s on 32 vCPUs (AMD EPYC)."]}